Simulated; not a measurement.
{"formula": "TbRu2Ge2", "space_group": "I4/mmm", "property": "surface energy and work function", "of": {"face": "(1 0 3)", "termination": "Ru, with Ge at 0.37 Å beneath it as cut"}, "method": {"name": "r²SCAN on a slab", "program": "our DFT code", "known_error": "In our r²SCAN tests, work functions were 0.2 eV too low on average and up to 0.7 (37 faces of 16 crystals), and five elements' mean surface energies within 21% of measurement; compounds' are untested."}, "notes": ["The surface stress is rough: in our test on one face of a metal, it went from 0.8 to 1.9 N/m with the mesh and the thickness.", "The slab is bare and stoichiometric. A learned potential (PET-OMat) chose its cut and starting positions, from which r²SCAN relaxed it. A reconstruction may have been missed, and no other thickness was tried.", "The remaining notes are on the crystal's structure and ground state.", "Tb is calculated as trivalent, with its 4f electrons held in the core, so their moment and levels are left out. Its PAW file is pslibrary's, regenerated with an added f projector that was set by agreement with VASP."], "structure": {"cell": {"a": 4.24, "c": 9.809}, "sites": [["Tb", "2a", 0, 0, 0], ["Ru", "4d", 0, 0.5, 0.25], ["Ge", "4e", 0, 0, 0.369]], "relaxed_in": "r²SCAN", "starting_structure": "a measured one from the Crystallography Open Database", "slab": {"atoms": 30, "thickness_A": 15.5, "surface_cell": {"a": 4.24, "b": 8.31, "gamma": 104.8}}}, "values": {"surface_energy_J_per_m2": 1.53, "work_function_eV": 4.26, "tensile_surface_stress_averaged_over_directions_N_per_m": 0.9, "outer_atoms_move_out_from_slab_middle_A": {"Ru": -0.13}}, "ground_state": {"method": "r²SCAN", "program": "our DFT code", "energy_above_hull_meV_per_atom": 0, "magnetic_order_without_4f_moments": "none"}, "notes_on_the_results": {"notes": ["The cut breaks 17.6 Tb–Ru (3.24 Å), 11.7 Tb–Ge (3.26 Å), 5.9 Ru–Ge (2.42 Å), 5.9 Ru–Ru (3.00 Å) and 2.9 Ge–Ge (2.57 Å) bonds per nm², for the two new faces together."]}, "run_times": {"this_property": ["The learned potential PET-OMat, first guess at the structure, which DFT may not use (5 atoms): 8 s on 4 vCPUs (Intel Xeon).", "The learned potential PET-OMat, screening and relaxations of candidate slabs, 3 runs (at most 112 atoms): from 31 s (1 face) to 2.1 min (12 faces) on 16 vCPUs, summing to 3.4 min.", "Our DFT code, r²SCAN relaxation in a fixed cell, 5 runs (cell with vacuum): from 20 s (20 atoms, 81 k-points, 5 steps) to 87 s (30 atoms, 45 k-points, 5 steps) on 16 vCPUs, summing to 4.0 min.", "Our DFT code, r²SCAN single point, 4 runs: from 70 s to 1.9 min (both of those: 5 atoms, 2,366 k-points) on 4 vCPUs (Intel Xeon), summing to 5.8 min.", "Our DFT code, r²SCAN single point, 6 runs: from 19 s (10 atoms, 1,326 k-points) to 2.2 min (40 atoms, 78 k-points, cell with vacuum) on 16 vCPUs, summing to 5.3 min.", "Together these used 3.8 vCPU-hours.", "These runs were for 5 cuts of its faces together."]}}